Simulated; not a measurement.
{"formula": "CrAm2O4", "space_group": "I4/mmm", "property": "Bader charges", "method": {"name": "r²SCAN+U (U = 1 eV on Cr), with Bader's analysis of the density", "program": "our DFT code", "known_error": "In our tests on over 100 crystals, our DFT code's and VASP's mean charges of an element differed by 0.01 e in the median, and by about 0.3 e at most, in perchlorates, where our DFT code's match a calculation with all the electrons."}, "notes": ["A Bader charge is not an oxidation state: in a salt it's usually smaller, and in an alloy it also counts how the atoms share the space.", "Our own script averages the atoms' charges, and gives any maximum of the density on a bond between two like atoms of a non-metal or metalloid to those atoms.", "Electrons between the atoms, as in an electride, count as an atom's unless the density has a maximum there.", "The values leave out spin–orbit coupling.", "The remaining notes are on the crystal's structure and ground state.", "Nearly all the compounds of Am from which the hull is built are copies of like elements' compounds, so a missing competing phase is likelier than usual.", "A partly filled 5f shell has several states in r²SCAN, and a calculation can end in one that is up to 0.1 eV per atom above the lowest, with another gap and another ranking of the magnetic orders. In our tests against measurement, r²SCAN bound trivalent americium too weakly, by about 0.8 eV for each Am atom, and tetravalent by 0.4. So it can make americium divalent where it really isn't.", "The ground state's moments on americium are the spins alone, without the orbital moments that spin–orbit coupling brings. In trivalent americium, the usual kind, the orbital moment cancels the spin, so americium may really have no moment.", "r²SCAN puts the filled 5f levels of americium too high and the empty ones too low, which can close a gap.", "r²SCAN+U can choose the wrong magnetic order, or give one to a crystal that really has none."], "caution": "The crystal's structure or ground state is in some doubt; see the notes after the results.", "values": {"mean_charges_e": {"Cr": 1.83, "Am": 1.79, "O": -1.35}, "mean_basin_volumes_Å3": {"Cr": 7.1, "Am": 18.3, "O": 11.7}}, "structure": {"cell": {"a": 3.868, "c": 12.095}, "sites": [["Cr", "2a", 0, 0, 0], ["Am", "4e", 0, 0, 0.3596], ["O", "4c", 0, 0.5, 0], ["O", "4e", 0, 0, 0.1676]], "relaxed_in": "r²SCAN+U (U = 1 eV on Cr)", "starting_structure": "a guess, made by putting other elements into another crystal's structure, with its cell estimated from like compounds, by learned potentials and a fit to DFT's volumes"}, "ground_state": {"method": "r²SCAN+U", "program": "our DFT code", "energy_above_hull_meV_per_atom": 27, "magnetic_order": "antiferromagnetic", "kind_of_order_is_decided_in_this_method": false}, "notes_on_the_results": {"notes": ["The remaining notes are on the crystal's structure and ground state.", "The lowest calculated mixture of competing phases rests on the fitted energy of Cr, with which that metal's compounds are usually off by 0.1 eV for each of its atoms, and seldom by over 0.3. Alloys and other metal-rich compounds of Cr are left out in r²SCAN+U, and one of them might lower the mixture.", "The magnetic order is undecided, since the lowest states are too close to rank with confidence.", "In its magnetic order, a distortion strains the crystal by up to 0.5%, which is averaged out in the structure that is given.", "The crystal comes out as a metal with its U, which suits insulators: a U favours moments, and an order of charges or orbitals that would open a gap can be missed.", "Spin–orbit coupling takes the ground state's density of states at the Fermi level from 0.14 to 1.63 per eV per atom. So large a change may come from a sharp peak, and is then unreliable."]}, "run_times": {"this_property": ["Our DFT code, r²SCAN+U single point with Bader charges (14 atoms, 512 k-points, spin-polarised): 4.7 min on 16 vCPUs (Intel Xeon)."]}}